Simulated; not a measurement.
{"material": "amorphous Ti₀.₉Ca₀.₁O₁.₉ on GaN", "family": "amorphous insulators on GaN and silicon carbide", "design": {"channel": "GaN", "host": "Ti", "guest": "Ca", "share": 0.1, "nitrogen": 0}, "what": "one periodic stack of amorphous Ti₀.₉Ca₀.₁O₁.₉ and GaN(0001), with two interfaces", "formula": "Ca4Ga120Ti34H18N120O81", "method": "Quenched from the melt with the learned potential PET-MAD, and partly relaxed in r²SCAN with the channel's inner planes held. The barriers use this stack's line-up, HSE06 edges for the channel, and dielectric-dependent PBE0 edges for the vibrating glass. The channel is two mirrored halves, whose backs are capped with hydrogen and face each other across a gap.", "check_against_measurements": {"summary": "Barriers for holes were compared with 18 photoemission values from three groups, mostly of simple oxides on GaN. A change of insulator within one group's values was 0.63 eV off, against 1.03 eV for predicting no change, but among the metal oxides alone it was hardly better than predicting no change. Barriers for electrons failed the same check (1.6 eV off, no better than no change), and oxynitrides, the interface's own dipole and the other properties are unchecked.", "properties": {"barrier for holes": {"bar": "missed, with an error in a change of 0.63 eV, where 0.5 was allowed and predicting no change gives 1.03", "least_change_taken_as_resolved": "0.65 eV"}}, "failed": {"barrier for electrons": "an error in a change of 1.63 eV, against a bar of 0.50 and 1.60 for predicting no change"}}, "known_limit": "Against 12 measured cases on GaN and SiC, ten of this method's conduction edges were within about 0.8 eV, as often high as low. MgO's was about 3 eV too low, and that of an oxide of Al and Ti 1.5 eV too high. So a change in the barrier for electrons between insulators was no better than predicting none.", "caveats": ["By our own rule, a cell is partly crystallised if its cations' strongest Bragg peak is over half a perfect crystal's. Glassy ones have 0.15 to 0.4 of it, and some lie between.", "The hybrid's gaps of these glasses can miss those of real films by about 2 eV either way. Silica's is 9.9 eV against a measured 8.9 (Afanas'ev and Stesmans, 2000), and MgO's barriers on GaN are 2.3 eV for holes and 0.1 for electrons, against a measured 1.2 and 2.8 (Supardan and colleagues, 2019)."], "against_photoemission": "This very pair wasn't compared. In the check's TiO₂ on GaN, the insulator's conduction edge over the channel's valence edge is 0.53 eV above one group's measured value, and the barrier for holes is 0.34 eV above one group's measured value. This design may miss by another amount.", "quench_ps": 13.8, "partly_crystallised": false, "strongest_bragg_peak_of_the_cations": 0.283, "barriers_ev": {"electrons": 0.437, "holes": 0.977}, "r2scan_gap_at_one_k_point_ev": 2.118, "largest_force_left_ev_angstrom": 0.086, "structure_from_learned_potential": {"lattice_angstrom": [[9.567, 5.524, 0.0], [-9.567, 5.524, 0.0], [0.0, 0.0, 45.449]], "sites_fractional": [["Ga", 0.9876, 0.4983, 0.6195], ["Ga", 0.1625, 0.8306, 0.618], ["Ga", 0.9895, 0.9941, 0.6208], ["Ga", 0.1625, 0.3335, 0.6183], ["Ga", 0.3251, 0.6628, 0.616], ["Ga", 0.3296, 0.165, 0.6203], ["Ga", 0.4903, 0.5026, 0.6145], ["Ga", 0.6587, 0.8341, 0.6174], ["Ga", 0.49, 0.9954, 0.6189], ["Ga", 0.6569, 0.3357, 0.6141], ["Ga", 0.8216, 0.6645, 0.6159], ["Ga", 0.8246, 0.1675, 0.6164], ["N", 0.1566, 0.6614, 0.6036], ["N", 0.3258, 0.9984, 0.6037], ["N", 0.1594, 0.1621, 0.6063], ["N", 0.3237, 0.4979, 0.6016], ["N", 0.4918, 0.8317, 0.6032], ["N", 0.4882, 0.3327, 0.6025], ["N", 0.659, 0.6694, 0.6019], ["N", 0.829, 0.0018, 0.6038], ["N", 0.6544, 0.1643, 0.6031], ["N", 0.8263, 0.5008, 0.6019], ["N", 0.9943, 0.831, 0.6046], ["N", 0.9957, 0.3346, 0.6044], ["Ga", 0.1648, 0.6657, 0.5606], ["Ga", 0.3327, 0.0001, 0.5609], ["Ga", 0.1658, 0.1656, 0.5618], ["Ga", 0.3317, 0.4997, 0.5594], ["Ga", 0.4992, 0.8335, 0.5604], ["Ga", 0.4976, 0.3325, 0.5599], ["Ga", 0.666, 0.6675, 0.5595], ["Ga", 0.8335, 0.0002, 0.5608], ["Ga", 0.6646, 0.1655, 0.5601], ["Ga", 0.8335, 0.5005, 0.5597], ["Ga", 0.9999, 0.8337, 0.561], ["Ga", 0.0001, 0.3343, 0.561], ["N", 0.0, 0.5, 0.5461], ["N", 0.1667, 0.8333, 0.5461], ["N", 0.0, 0.0, 0.5461], ["N", 0.1667, 0.3333, 0.5461], ["N", 0.3333, 0.6667, 0.5461], ["N", 0.3333, 0.1667, 0.5461], ["N", 0.5, 0.5, 0.5461], ["N", 0.6667, 0.8333, 0.5461], ["N", 0.5, 0.0, 0.5461], ["N", 0.6667, 0.3333, 0.5461], ["N", 0.8333, 0.6667, 0.5461], ["N", 0.8333, 0.1667, 0.5461], ["Ga", 0.0, 0.5, 0.503], ["Ga", 0.1667, 0.8333, 0.503], ["Ga", 0.0, 0.0, 0.503], ["Ga", 0.1667, 0.3333, 0.503], ["Ga", 0.3333, 0.6667, 0.503], ["Ga", 0.3333, 0.1667, 0.503], ["Ga", 0.5, 0.5, 0.503], ["Ga", 0.6667, 0.8333, 0.503], ["Ga", 0.5, 0.0, 0.503], ["Ga", 0.6667, 0.3333, 0.503], ["Ga", 0.8333, 0.6667, 0.503], ["Ga", 0.8333, 0.1667, 0.503], ["N", 0.1667, 0.6667, 0.489], ["N", 0.3333, 1.0, 0.489], ["N", 0.1667, 0.1667, 0.489], ["N", 0.3333, 0.5, 0.489], ["N", 0.5, 0.8333, 0.489], ["N", 0.5, 0.3333, 0.489], ["N", 0.6667, 0.6667, 0.489], ["N", 0.8333, 1.0, 0.489], ["N", 0.6667, 0.1667, 0.489], ["N", 0.8333, 0.5, 0.489], ["N", 0.0, 0.8333, 0.489], ["N", 1.0, 0.3333, 0.489], ["Ga", 0.1667, 0.6667, 0.4459], ["Ga", 0.3333, 1.0, 0.4459], ["Ga", 0.1667, 0.1667, 0.4459], ["Ga", 0.3333, 0.5, 0.4459], ["Ga", 0.5, 0.8333, 0.4459], ["Ga", 0.5, 0.3333, 0.4459], ["Ga", 0.6667, 0.6667, 0.4459], ["Ga", 0.8333, 1.0, 0.4459], ["Ga", 0.6667, 0.1667, 0.4459], ["Ga", 0.8333, 0.5, 0.4459], ["Ga", 0.0, 0.8333, 0.4459], ["Ga", 1.0, 0.3333, 0.4459], ["N", 0.0, 0.5, 0.4318], ["N", 0.1667, 0.8333, 0.4318], ["N", 0.0, 0.0, 0.4318], ["N", 0.1667, 0.3333, 0.4318], ["N", 0.3333, 0.6667, 0.4318], ["N", 0.3333, 0.1667, 0.4318], ["N", 0.5, 0.5, 0.4318], ["N", 0.6667, 0.8333, 0.4318], ["N", 0.5, 0.0, 0.4318], ["N", 0.6667, 0.3333, 0.4318], ["N", 0.8333, 0.6667, 0.4318], ["N", 0.8333, 0.1667, 0.4318], ["Ga", 0.0, 0.5, 0.3888], ["Ga", 0.1667, 0.8333, 0.3888], ["Ga", 0.0, 0.0, 0.3888], ["Ga", 0.1667, 0.3333, 0.3888], ["Ga", 0.3333, 0.6667, 0.3888], ["Ga", 0.3333, 0.1667, 0.3888], ["Ga", 0.5, 0.5, 0.3888], ["Ga", 0.6667, 0.8333, 0.3888], ["Ga", 0.5, 0.0, 0.3888], ["Ga", 0.6667, 0.3333, 0.3888], ["Ga", 0.8333, 0.6667, 0.3888], ["Ga", 0.8333, 0.1667, 0.3888], ["N", 0.1667, 0.6667, 0.3747], ["N", 0.3333, 1.0, 0.3747], ["N", 0.1667, 0.1667, 0.3747], ["N", 0.3333, 0.5, 0.3747], ["N", 0.5, 0.8333, 0.3747], ["N", 0.5, 0.3333, 0.3747], ["N", 0.6667, 0.6667, 0.3747], ["N", 0.8333, 1.0, 0.3747], ["N", 0.6667, 0.1667, 0.3747], ["N", 0.8333, 0.5, 0.3747], ["N", 0.0, 0.8333, 0.3747], ["N", 1.0, 0.3333, 0.3747], ["H", 0.3333, 1.0, 0.3522], ["H", 0.1667, 0.1667, 0.3522], ["H", 0.3333, 0.5, 0.3522], ["H", 0.5, 0.8333, 0.3522], ["H", 0.6667, 0.6667, 0.3522], ["H", 0.6667, 0.1667, 0.3522], ["H", 0.8333, 0.5, 0.3522], ["H", 0.0, 0.8333, 0.3522], ["H", 1.0, 0.3333, 0.3522], ["Ga", 0.0025, 0.5043, 0.0018], ["Ga", 0.1683, 0.8326, 0.0023], ["Ga", 0.0041, 0.0003, 0.0006], ["Ga", 0.1696, 0.3399, 0.9991], ["Ga", 0.3361, 0.675, 0.0011], ["Ga", 0.3339, 0.1708, 0.9985], ["Ga", 0.5015, 0.4997, 0.9994], ["Ga", 0.6722, 0.837, 0.9999], ["Ga", 0.5099, 0.0052, 0.9987], ["Ga", 0.6709, 0.3348, 0.0001], ["Ga", 0.8359, 0.6669, 0.0013], ["Ga", 0.8392, 0.1697, 0.0022], ["N", 0.1688, 0.6688, 0.0162], ["N", 0.3391, 0.0047, 0.0121], ["N", 0.1686, 0.1714, 0.0136], ["N", 0.3379, 0.5066, 0.0133], ["N", 0.5077, 0.8392, 0.0142], ["N", 0.5007, 0.333, 0.0136], ["N", 0.6669, 0.6667, 0.0132], ["N", 0.8374, 0.0004, 0.0148], ["N", 0.6732, 0.171, 0.0149], ["N", 0.8339, 0.5002, 0.0153], ["N", 0.0005, 0.8344, 0.0153], ["N", 0.006, 0.3391, 0.0147], ["Ga", 0.1669, 0.6667, 0.0581], ["Ga", 0.335, 0.0014, 0.0563], ["Ga", 0.1671, 0.1675, 0.0567], ["Ga", 0.334, 0.5009, 0.0567], ["Ga", 0.5015, 0.8347, 0.057], ["Ga", 0.5, 0.3331, 0.0567], ["Ga", 0.6664, 0.6666, 0.0568], ["Ga", 0.8338, 0.9996, 0.0574], ["Ga", 0.6674, 0.1674, 0.0573], ["Ga", 0.8332, 0.4996, 0.0576], ["Ga", 0.9997, 0.8334, 0.0577], ["Ga", 0.0014, 0.3344, 0.0574], ["N", 0.0, 0.5, 0.0712], ["N", 0.1667, 0.8333, 0.0712], ["N", 0.0, 0.0, 0.0712], ["N", 0.1667, 0.3333, 0.0712], ["N", 0.3333, 0.6667, 0.0712], ["N", 0.3333, 0.1667, 0.0712], ["N", 0.5, 0.5, 0.0712], ["N", 0.6667, 0.8333, 0.0712], ["N", 0.5, 0.0, 0.0712], ["N", 0.6667, 0.3333, 0.0712], ["N", 0.8333, 0.6667, 0.0712], ["N", 0.8333, 0.1667, 0.0712], ["Ga", 0.0, 0.5, 0.1143], ["Ga", 0.1667, 0.8333, 0.1143], ["Ga", 0.0, 0.0, 0.1143], ["Ga", 0.1667, 0.3333, 0.1143], ["Ga", 0.3333, 0.6667, 0.1143], ["Ga", 0.3333, 0.1667, 0.1143], ["Ga", 0.5, 0.5, 0.1143], ["Ga", 0.6667, 0.8333, 0.1143], ["Ga", 0.5, 0.0, 0.1143], ["Ga", 0.6667, 0.3333, 0.1143], ["Ga", 0.8333, 0.6667, 0.1143], ["Ga", 0.8333, 0.1667, 0.1143], ["N", 0.1667, 0.6667, 0.1284], ["N", 0.3333, 1.0, 0.1284], ["N", 0.1667, 0.1667, 0.1284], ["N", 0.3333, 0.5, 0.1284], ["N", 0.5, 0.8333, 0.1284], ["N", 0.5, 0.3333, 0.1284], ["N", 0.6667, 0.6667, 0.1284], ["N", 0.8333, 1.0, 0.1284], ["N", 0.6667, 0.1667, 0.1284], ["N", 0.8333, 0.5, 0.1284], ["N", 0.0, 0.8333, 0.1284], ["N", 1.0, 0.3333, 0.1284], ["Ga", 0.1667, 0.6667, 0.1714], ["Ga", 0.3333, 1.0, 0.1714], ["Ga", 0.1667, 0.1667, 0.1714], ["Ga", 0.3333, 0.5, 0.1714], ["Ga", 0.5, 0.8333, 0.1714], ["Ga", 0.5, 0.3333, 0.1714], ["Ga", 0.6667, 0.6667, 0.1714], ["Ga", 0.8333, 1.0, 0.1714], ["Ga", 0.6667, 0.1667, 0.1714], ["Ga", 0.8333, 0.5, 0.1714], ["Ga", 0.0, 0.8333, 0.1714], ["Ga", 1.0, 0.3333, 0.1714], ["N", 0.0, 0.5, 0.1855], ["N", 0.1667, 0.8333, 0.1855], ["N", 0.0, 0.0, 0.1855], ["N", 0.1667, 0.3333, 0.1855], ["N", 0.3333, 0.6667, 0.1855], ["N", 0.3333, 0.1667, 0.1855], ["N", 0.5, 0.5, 0.1855], ["N", 0.6667, 0.8333, 0.1855], ["N", 0.5, 0.0, 0.1855], ["N", 0.6667, 0.3333, 0.1855], ["N", 0.8333, 0.6667, 0.1855], ["N", 0.8333, 0.1667, 0.1855], ["Ga", 0.0, 0.5, 0.2286], ["Ga", 0.1667, 0.8333, 0.2286], ["Ga", 0.0, 0.0, 0.2286], ["Ga", 0.1667, 0.3333, 0.2286], ["Ga", 0.3333, 0.6667, 0.2286], ["Ga", 0.3333, 0.1667, 0.2286], ["Ga", 0.5, 0.5, 0.2286], ["Ga", 0.6667, 0.8333, 0.2286], ["Ga", 0.5, 0.0, 0.2286], ["Ga", 0.6667, 0.3333, 0.2286], ["Ga", 0.8333, 0.6667, 0.2286], ["Ga", 0.8333, 0.1667, 0.2286], ["N", 0.1667, 0.6667, 0.2427], ["N", 0.3333, 1.0, 0.2427], ["N", 0.1667, 0.1667, 0.2427], ["N", 0.3333, 0.5, 0.2427], ["N", 0.5, 0.8333, 0.2427], ["N", 0.5, 0.3333, 0.2427], ["N", 0.6667, 0.6667, 0.2427], ["N", 0.8333, 1.0, 0.2427], ["N", 0.6667, 0.1667, 0.2427], ["N", 0.8333, 0.5, 0.2427], ["N", 0.0, 0.8333, 0.2427], ["N", 1.0, 0.3333, 0.2427], ["H", 0.3333, 1.0, 0.2651], ["H", 0.1667, 0.1667, 0.2651], ["H", 0.3333, 0.5, 0.2651], ["H", 0.5, 0.8333, 0.2651], ["H", 0.6667, 0.6667, 0.2651], ["H", 0.6667, 0.1667, 0.2651], ["H", 0.8333, 0.5, 0.2651], ["H", 0.0, 0.8333, 0.2651], ["H", 1.0, 0.3333, 0.2651], ["O", 0.8841, 0.3315, 0.7101], ["Ti", 0.1643, 0.0764, 0.748], ["Ti", 0.3705, 0.3782, 0.859], ["O", 0.0064, 0.5443, 0.7542], ["O", 0.115, 0.8876, 0.7427], ["O", 0.1066, 0.116, 0.7876], ["O", 0.076, 0.4601, 0.8712], ["O", 0.9305, 0.467, 0.822], ["O", 0.9756, 0.9407, 0.8671], ["O", 0.8029, 0.1976, 0.6553], ["O", 0.3594, 0.9221, 0.7096], ["Ti", 0.9584, 0.3395, 0.8431], ["O", 0.4764, 0.3018, 0.8594], ["O", 0.5893, 0.3299, 0.9108], ["O", 0.2912, 0.0367, 0.7814], ["O", 0.2046, 0.3742, 0.9582], ["O", 0.1297, 0.8212, 0.963], ["O", 0.5619, 0.6196, 0.7715], ["O", 0.1621, 0.6447, 0.9146], ["Ti", 0.3302, 0.8027, 0.9289], ["Ti", 0.7965, 0.9066, 0.6828], ["O", 0.713, 0.552, 0.8109], ["O", 0.7053, 0.8558, 0.9591], ["O", 0.1681, 0.8041, 0.6584], ["Ca", 0.3819, 0.6651, 0.7972], ["Ti", 0.2448, 0.117, 0.8117], ["O", 0.7364, 0.7656, 0.7122], ["Ti", 0.1739, 0.6625, 0.8706], ["O", 0.2113, 0.9904, 0.8403], ["Ti", 0.514, 0.1431, 0.7942], ["O", 0.3383, 0.7398, 0.964], ["O", 0.3485, 0.9844, 0.9341], ["O", 0.4931, 0.4699, 0.9581], ["Ti", 0.1179, 0.3068, 0.7782], ["O", 0.6084, 0.2184, 0.6995], ["O", 0.6524, 0.3693, 0.6547], ["Ti", 0.4415, 0.0931, 0.6851], ["Ti", 0.6374, 0.7887, 0.9221], ["O", 0.2203, 0.4962, 0.7695], ["O", 0.3177, 0.6472, 0.6572], ["O", 0.7754, 0.2101, 0.9165], ["O", 0.3232, 0.7266, 0.8446], ["O", 0.1542, 0.4033, 0.7116], ["O", 0.5779, 0.4081, 0.7567], ["Ti", 0.3284, 0.9334, 0.7497], ["O", 0.6166, 0.9323, 0.8595], ["O", 0.3012, 0.1788, 0.957], ["O", 0.2839, 0.3019, 0.7573], ["O", 0.7606, 0.2498, 0.8561], ["Ti", 0.1802, 0.56, 0.7323], ["O", 0.552, 0.0864, 0.889], ["Ca", 0.0205, 0.3843, 0.925], ["O", 0.833, 0.6381, 0.9611], ["Ti", 0.9006, 0.0511, 0.9401], ["Ti", 0.0356, 0.713, 0.7653], ["O", 0.484, 0.5216, 0.6553], ["O", 0.4777, 0.0358, 0.828], ["O", 0.3425, 0.1379, 0.7257], ["Ti", 0.4485, 0.9269, 0.8585], ["O", 0.035, 0.1753, 0.9149], ["O", 0.0524, 0.8228, 0.9138], ["Ti", 0.3233, 0.5004, 0.681], ["Ti", 0.969, 0.2224, 0.7172], ["Ti", 0.6985, 0.5044, 0.932], ["O", 0.2835, 0.8595, 0.8837], ["O", 0.3459, 0.6539, 0.7112], ["O", 0.7569, 0.4917, 0.8626], ["O", 0.7787, 0.6523, 0.6562], ["O", 0.4723, 0.7815, 0.913], ["O", 0.6611, 0.6396, 0.9156], ["O", 0.2018, 0.2261, 0.8483], ["O", 0.9603, 0.2443, 0.7572], ["O", 0.2003, 0.3635, 0.6583], ["O", 0.0126, 0.5249, 0.9618], ["O", 0.6832, 0.2694, 0.7916], ["Ti", 0.5452, 0.4779, 0.7964], ["O", 0.7719, 0.9609, 0.9073], ["Ti", 0.6414, 0.319, 0.8716], ["O", 0.3633, 0.1619, 0.6601], ["O", 0.5762, 0.0514, 0.9606], ["Ti", 0.7902, 0.323, 0.6761], ["Ti", 0.186, 0.9875, 0.9357], ["O", 0.6662, 0.3338, 0.9596], ["Ti", 0.6304, 0.5035, 0.6739], ["O", 0.9524, 0.9525, 0.6608], ["Ca", 0.7762, 0.3737, 0.7482], ["Ti", 0.3321, 0.3488, 0.9385], ["Ti", 0.7314, 0.0919, 0.8799], ["Ti", 0.9977, 0.6597, 0.9395], ["O", 0.3402, 0.3987, 0.899], ["O", 0.9228, 0.1651, 0.864], ["O", 0.0129, 0.9937, 0.9591], ["Ti", 0.2845, 0.7689, 0.6824], ["O", 0.458, 0.9699, 0.6592], ["O", 0.8491, 0.671, 0.7545], ["O", 0.8263, 0.0614, 0.7035], ["O", 0.1934, 0.0706, 0.8989], ["O", 0.0033, 0.7277, 0.8031], ["O", 0.9346, 0.4896, 0.6588], ["Ca", 0.9629, 0.6953, 0.6858], ["Ti", 0.6887, 0.626, 0.7384], ["O", 0.503, 0.0223, 0.7641], ["O", 0.4614, 0.4632, 0.7061], ["Ti", 0.8821, 0.5914, 0.8298], ["O", 0.0676, 0.1161, 0.7242], ["O", 0.0646, 0.3218, 0.8147], ["Ti", 0.1166, 0.8976, 0.8738], ["O", 0.857, 0.529, 0.9156], ["O", 0.4307, 0.5021, 0.8267], ["O", 0.8959, 0.1758, 0.9637], ["O", 0.7296, 0.5183, 0.7079], ["O", 0.6595, 0.856, 0.6573], ["Ti", 0.0592, 0.1207, 0.8764], ["O", 0.4289, 0.2671, 0.8056], ["Ti", 0.4215, 0.3283, 0.7336], ["O", 0.1305, 0.6659, 0.7059], ["O", 0.0364, 0.7019, 0.8601], ["O", 0.2501, 0.7596, 0.7647], ["Ti", 0.6082, 0.175, 0.9318]]}, "structure_after_r2scan": {"lattice_angstrom": [[9.567, 5.524, 0.0], [-9.567, 5.524, 0.0], [0.0, 0.0, 45.449]], "sites_fractional": [["Ga", 0.989, 0.4962, 0.6193], ["Ga", 0.1641, 0.8283, 0.6184], ["Ga", 0.9915, 0.9932, 0.6201], ["Ga", 0.1647, 0.3322, 0.6179], ["Ga", 0.327, 0.6611, 0.6156], ["Ga", 0.3309, 0.1627, 0.6198], ["Ga", 0.4927, 0.5013, 0.6143], ["Ga", 0.6607, 0.8329, 0.6173], ["Ga", 0.4913, 0.9938, 0.6182], ["Ga", 0.6587, 0.3343, 0.614], ["Ga", 0.8245, 0.6637, 0.616], ["Ga", 0.8262, 0.1663, 0.6163], ["N", 0.1583, 0.6598, 0.6036], ["N", 0.3265, 0.996, 0.6035], ["N", 0.1612, 0.161, 0.6059], ["N", 0.3262, 0.4968, 0.6014], ["N", 0.4939, 0.8303, 0.603], ["N", 0.49, 0.3313, 0.6025], ["N", 0.6615, 0.6682, 0.602], ["N", 0.83, 0.0005, 0.6037], ["N", 0.6563, 0.1635, 0.603], ["N", 0.8281, 0.4997, 0.6019], ["N", 0.9967, 0.83, 0.6046], ["N", 0.9973, 0.3332, 0.6043], ["Ga", 0.165, 0.6656, 0.5607], ["Ga", 0.3326, 0.9997, 0.5608], ["Ga", 0.1661, 0.1655, 0.5617], ["Ga", 0.3321, 0.4996, 0.5593], ["Ga", 0.4996, 0.8334, 0.5603], ["Ga", 0.4978, 0.3324, 0.5599], ["Ga", 0.6665, 0.6675, 0.5597], ["Ga", 0.8335, 0.0001, 0.5607], ["Ga", 0.6647, 0.1655, 0.5601], ["Ga", 0.8337, 0.5006, 0.5597], ["Ga", 0.0003, 0.8334, 0.561], ["Ga", 0.0003, 0.3342, 0.5609], ["N", 0.0, 0.5, 0.5461], ["N", 0.1667, 0.8333, 0.5461], ["N", 0.0, 0.0, 0.5461], ["N", 0.1667, 0.3333, 0.5461], ["N", 0.3333, 0.6667, 0.5461], ["N", 0.3333, 0.1667, 0.5461], ["N", 0.5, 0.5, 0.5461], ["N", 0.6667, 0.8333, 0.5461], ["N", 0.5, 0.0, 0.5461], ["N", 0.6667, 0.3333, 0.5461], ["N", 0.8333, 0.6667, 0.5461], ["N", 0.8333, 0.1667, 0.5461], ["Ga", 0.0, 0.5, 0.503], ["Ga", 0.1667, 0.8333, 0.503], ["Ga", 0.0, 0.0, 0.503], ["Ga", 0.1667, 0.3333, 0.503], ["Ga", 0.3333, 0.6667, 0.503], ["Ga", 0.3333, 0.1667, 0.503], ["Ga", 0.5, 0.5, 0.503], ["Ga", 0.6667, 0.8333, 0.503], ["Ga", 0.5, 0.0, 0.503], ["Ga", 0.6667, 0.3333, 0.503], ["Ga", 0.8333, 0.6667, 0.503], ["Ga", 0.8333, 0.1667, 0.503], ["N", 0.1667, 0.6667, 0.489], ["N", 0.3333, 1.0, 0.489], ["N", 0.1667, 0.1667, 0.489], ["N", 0.3333, 0.5, 0.489], ["N", 0.5, 0.8333, 0.489], ["N", 0.5, 0.3333, 0.489], ["N", 0.6667, 0.6667, 0.489], ["N", 0.8333, 1.0, 0.489], ["N", 0.6667, 0.1667, 0.489], ["N", 0.8333, 0.5, 0.489], ["N", 0.0, 0.8333, 0.489], ["N", 1.0, 0.3333, 0.489], ["Ga", 0.1667, 0.6667, 0.4459], ["Ga", 0.3333, 1.0, 0.4459], ["Ga", 0.1667, 0.1667, 0.4459], ["Ga", 0.3333, 0.5, 0.4459], ["Ga", 0.5, 0.8333, 0.4459], ["Ga", 0.5, 0.3333, 0.4459], ["Ga", 0.6667, 0.6667, 0.4459], ["Ga", 0.8333, 1.0, 0.4459], ["Ga", 0.6667, 0.1667, 0.4459], ["Ga", 0.8333, 0.5, 0.4459], ["Ga", 0.0, 0.8333, 0.4459], ["Ga", 1.0, 0.3333, 0.4459], ["N", 0.0, 0.5, 0.4318], ["N", 0.1667, 0.8333, 0.4318], ["N", 0.0, 0.0, 0.4318], ["N", 0.1667, 0.3333, 0.4318], ["N", 0.3333, 0.6667, 0.4318], ["N", 0.3333, 0.1667, 0.4318], ["N", 0.5, 0.5, 0.4318], ["N", 0.6667, 0.8333, 0.4318], ["N", 0.5, 0.0, 0.4318], ["N", 0.6667, 0.3333, 0.4318], ["N", 0.8333, 0.6667, 0.4318], ["N", 0.8333, 0.1667, 0.4318], ["Ga", 0.0, 0.5, 0.3888], ["Ga", 0.1667, 0.8333, 0.3888], ["Ga", 0.0, 0.0, 0.3888], ["Ga", 0.1667, 0.3333, 0.3888], ["Ga", 0.3333, 0.6667, 0.3888], ["Ga", 0.3333, 0.1667, 0.3888], ["Ga", 0.5, 0.5, 0.3888], ["Ga", 0.6667, 0.8333, 0.3888], ["Ga", 0.5, 0.0, 0.3888], ["Ga", 0.6667, 0.3333, 0.3888], ["Ga", 0.8333, 0.6667, 0.3888], ["Ga", 0.8333, 0.1667, 0.3888], ["N", 0.1667, 0.6667, 0.3747], ["N", 0.3333, 1.0, 0.3747], ["N", 0.1667, 0.1667, 0.3747], ["N", 0.3333, 0.5, 0.3747], ["N", 0.5, 0.8333, 0.3747], ["N", 0.5, 0.3333, 0.3747], ["N", 0.6667, 0.6667, 0.3747], ["N", 0.8333, 1.0, 0.3747], ["N", 0.6667, 0.1667, 0.3747], ["N", 0.8333, 0.5, 0.3747], ["N", 0.0, 0.8333, 0.3747], ["N", 1.0, 0.3333, 0.3747], ["H", 0.3333, 1.0, 0.3522], ["H", 0.1667, 0.1667, 0.3522], ["H", 0.3333, 0.5, 0.3522], ["H", 0.5, 0.8333, 0.3522], ["H", 0.6667, 0.6667, 0.3522], ["H", 0.6667, 0.1667, 0.3522], ["H", 0.8333, 0.5, 0.3522], ["H", 0.0, 0.8333, 0.3522], ["H", 1.0, 0.3333, 0.3522], ["Ga", 0.0057, 0.5039, 0.0012], ["Ga", 0.1705, 0.8326, 0.0028], ["Ga", 0.0061, 0.9994, 0.0005], ["Ga", 0.1727, 0.3392, 0.9988], ["Ga", 0.3392, 0.6743, 0.0007], ["Ga", 0.3365, 0.1695, 0.9986], ["Ga", 0.5041, 0.4986, 0.9991], ["Ga", 0.6742, 0.8362, 0.9996], ["Ga", 0.5142, 0.006, 0.9981], ["Ga", 0.6739, 0.3346, 0.9999], ["Ga", 0.8385, 0.6665, 0.001], ["Ga", 0.8431, 0.1694, 0.0016], ["N", 0.1722, 0.6686, 0.0158], ["N", 0.3424, 0.0044, 0.0121], ["N", 0.1712, 0.1708, 0.0134], ["N", 0.3408, 0.5058, 0.0131], ["N", 0.51, 0.8394, 0.0139], ["N", 0.5035, 0.3323, 0.0135], ["N", 0.6695, 0.666, 0.013], ["N", 0.8396, 0.9997, 0.0146], ["N", 0.6769, 0.1711, 0.0146], ["N", 0.8374, 0.5004, 0.0151], ["N", 0.0024, 0.8337, 0.0154], ["N", 0.0091, 0.339, 0.0145], ["Ga", 0.1671, 0.6664, 0.0579], ["Ga", 0.3356, 0.0016, 0.0564], ["Ga", 0.1672, 0.1676, 0.0567], ["Ga", 0.3343, 0.5008, 0.0566], ["Ga", 0.5017, 0.8348, 0.0568], ["Ga", 0.5004, 0.333, 0.0567], ["Ga", 0.6667, 0.6665, 0.0566], ["Ga", 0.8339, 0.9996, 0.0573], ["Ga", 0.6679, 0.1674, 0.0571], ["Ga", 0.8336, 0.4997, 0.0574], ["Ga", 0.9996, 0.8333, 0.0578], ["Ga", 0.0016, 0.3344, 0.0572], ["N", 0.0, 0.5, 0.0712], ["N", 0.1667, 0.8333, 0.0712], ["N", 0.0, 0.0, 0.0712], ["N", 0.1667, 0.3333, 0.0712], ["N", 0.3333, 0.6667, 0.0712], ["N", 0.3333, 0.1667, 0.0712], ["N", 0.5, 0.5, 0.0712], ["N", 0.6667, 0.8333, 0.0712], ["N", 0.5, 0.0, 0.0712], ["N", 0.6667, 0.3333, 0.0712], ["N", 0.8333, 0.6667, 0.0712], ["N", 0.8333, 0.1667, 0.0712], ["Ga", 0.0, 0.5, 0.1143], ["Ga", 0.1667, 0.8333, 0.1143], ["Ga", 0.0, 0.0, 0.1143], ["Ga", 0.1667, 0.3333, 0.1143], ["Ga", 0.3333, 0.6667, 0.1143], ["Ga", 0.3333, 0.1667, 0.1143], ["Ga", 0.5, 0.5, 0.1143], ["Ga", 0.6667, 0.8333, 0.1143], ["Ga", 0.5, 0.0, 0.1143], ["Ga", 0.6667, 0.3333, 0.1143], ["Ga", 0.8333, 0.6667, 0.1143], ["Ga", 0.8333, 0.1667, 0.1143], ["N", 0.1667, 0.6667, 0.1284], ["N", 0.3333, 1.0, 0.1284], ["N", 0.1667, 0.1667, 0.1284], ["N", 0.3333, 0.5, 0.1284], ["N", 0.5, 0.8333, 0.1284], ["N", 0.5, 0.3333, 0.1284], ["N", 0.6667, 0.6667, 0.1284], ["N", 0.8333, 1.0, 0.1284], ["N", 0.6667, 0.1667, 0.1284], ["N", 0.8333, 0.5, 0.1284], ["N", 0.0, 0.8333, 0.1284], ["N", 1.0, 0.3333, 0.1284], ["Ga", 0.1667, 0.6667, 0.1714], ["Ga", 0.3333, 1.0, 0.1714], ["Ga", 0.1667, 0.1667, 0.1714], ["Ga", 0.3333, 0.5, 0.1714], ["Ga", 0.5, 0.8333, 0.1714], ["Ga", 0.5, 0.3333, 0.1714], ["Ga", 0.6667, 0.6667, 0.1714], ["Ga", 0.8333, 1.0, 0.1714], ["Ga", 0.6667, 0.1667, 0.1714], ["Ga", 0.8333, 0.5, 0.1714], ["Ga", 0.0, 0.8333, 0.1714], ["Ga", 1.0, 0.3333, 0.1714], ["N", 0.0, 0.5, 0.1855], ["N", 0.1667, 0.8333, 0.1855], ["N", 0.0, 0.0, 0.1855], ["N", 0.1667, 0.3333, 0.1855], ["N", 0.3333, 0.6667, 0.1855], ["N", 0.3333, 0.1667, 0.1855], ["N", 0.5, 0.5, 0.1855], ["N", 0.6667, 0.8333, 0.1855], ["N", 0.5, 0.0, 0.1855], ["N", 0.6667, 0.3333, 0.1855], ["N", 0.8333, 0.6667, 0.1855], ["N", 0.8333, 0.1667, 0.1855], ["Ga", 0.0, 0.5, 0.2286], ["Ga", 0.1667, 0.8333, 0.2286], ["Ga", 0.0, 0.0, 0.2286], ["Ga", 0.1667, 0.3333, 0.2286], ["Ga", 0.3333, 0.6667, 0.2286], ["Ga", 0.3333, 0.1667, 0.2286], ["Ga", 0.5, 0.5, 0.2286], ["Ga", 0.6667, 0.8333, 0.2286], ["Ga", 0.5, 0.0, 0.2286], ["Ga", 0.6667, 0.3333, 0.2286], ["Ga", 0.8333, 0.6667, 0.2286], ["Ga", 0.8333, 0.1667, 0.2286], ["N", 0.1667, 0.6667, 0.2427], ["N", 0.3333, 1.0, 0.2427], ["N", 0.1667, 0.1667, 0.2427], ["N", 0.3333, 0.5, 0.2427], ["N", 0.5, 0.8333, 0.2427], ["N", 0.5, 0.3333, 0.2427], ["N", 0.6667, 0.6667, 0.2427], ["N", 0.8333, 1.0, 0.2427], ["N", 0.6667, 0.1667, 0.2427], ["N", 0.8333, 0.5, 0.2427], ["N", 0.0, 0.8333, 0.2427], ["N", 1.0, 0.3333, 0.2427], ["H", 0.3333, 1.0, 0.2651], ["H", 0.1667, 0.1667, 0.2651], ["H", 0.3333, 0.5, 0.2651], ["H", 0.5, 0.8333, 0.2651], ["H", 0.6667, 0.6667, 0.2651], ["H", 0.6667, 0.1667, 0.2651], ["H", 0.8333, 0.5, 0.2651], ["H", 0.0, 0.8333, 0.2651], ["H", 1.0, 0.3333, 0.2651], ["O", 0.8861, 0.3191, 0.7103], ["Ti", 0.1724, 0.0663, 0.7474], ["Ti", 0.3865, 0.3684, 0.859], ["O", 0.0218, 0.5342, 0.7543], ["O", 0.128, 0.8779, 0.742], ["O", 0.1169, 0.1067, 0.7869], ["O", 0.0929, 0.454, 0.8705], ["O", 0.9439, 0.4584, 0.821], ["O", 0.991, 0.9375, 0.866], ["O", 0.8042, 0.192, 0.6553], ["O", 0.3671, 0.9121, 0.7091], ["Ti", 0.974, 0.3323, 0.8428], ["O", 0.4925, 0.2914, 0.8585], ["O", 0.6035, 0.3249, 0.9101], ["O", 0.3012, 0.0274, 0.7807], ["O", 0.2109, 0.37, 0.9579], ["O", 0.1322, 0.8173, 0.9635], ["O", 0.575, 0.6084, 0.7715], ["O", 0.1751, 0.6375, 0.9135], ["Ti", 0.3417, 0.7952, 0.9278], ["Ti", 0.801, 0.8972, 0.6826], ["O", 0.7295, 0.5396, 0.8096], ["O", 0.7081, 0.8497, 0.959], ["O", 0.1692, 0.7965, 0.6586], ["Ca", 0.3959, 0.6534, 0.7979], ["Ti", 0.2551, 0.1082, 0.8111], ["O", 0.7443, 0.7508, 0.7115], ["Ti", 0.188, 0.655, 0.8704], ["O", 0.2207, 0.9783, 0.8389], ["Ti", 0.5253, 0.1344, 0.7947], ["O", 0.3472, 0.7275, 0.9624], ["O", 0.3501, 0.9705, 0.9338], ["O", 0.499, 0.4649, 0.9579], ["Ti", 0.1294, 0.2979, 0.7777], ["O", 0.6089, 0.209, 0.6976], ["O", 0.6558, 0.3688, 0.6543], ["Ti", 0.4405, 0.0838, 0.6845], ["Ti", 0.6473, 0.7851, 0.9219], ["O", 0.2349, 0.4871, 0.769], ["O", 0.3215, 0.6414, 0.6564], ["O", 0.795, 0.2139, 0.9159], ["O", 0.3408, 0.7199, 0.8448], ["O", 0.1585, 0.3921, 0.7115], ["O", 0.5897, 0.3985, 0.7561], ["Ti", 0.3405, 0.926, 0.7492], ["O", 0.6368, 0.9307, 0.8583], ["O", 0.3076, 0.173, 0.9568], ["O", 0.2943, 0.2918, 0.7565], ["O", 0.775, 0.2424, 0.8554], ["Ti", 0.1903, 0.5495, 0.7323], ["O", 0.569, 0.0788, 0.8896], ["Ca", 0.0378, 0.3834, 0.9253], ["O", 0.8392, 0.6368, 0.9607], ["Ti", 0.9118, 0.0502, 0.9399], ["Ti", 0.0516, 0.7044, 0.7648], ["O", 0.4907, 0.5201, 0.655], ["O", 0.4866, 0.0236, 0.8282], ["O", 0.3485, 0.1272, 0.7243], ["Ti", 0.4641, 0.9173, 0.8589], ["O", 0.0487, 0.1713, 0.915], ["O", 0.0642, 0.8161, 0.9133], ["Ti", 0.3308, 0.494, 0.6804], ["Ti", 0.9738, 0.2125, 0.7174], ["Ti", 0.7047, 0.4994, 0.932], ["O", 0.2968, 0.8541, 0.883], ["O", 0.3538, 0.6424, 0.7101], ["O", 0.7724, 0.4861, 0.862], ["O", 0.7874, 0.652, 0.6564], ["O", 0.4859, 0.7814, 0.9104], ["O", 0.6667, 0.6342, 0.9149], ["O", 0.2182, 0.2178, 0.8475], ["O", 0.9694, 0.2361, 0.7575], ["O", 0.2055, 0.36, 0.6576], ["O", 0.0203, 0.5215, 0.9612], ["O", 0.6949, 0.2594, 0.7926], ["Ti", 0.559, 0.4673, 0.7963], ["O", 0.7852, 0.9567, 0.9071], ["Ti", 0.6593, 0.314, 0.8713], ["O", 0.3643, 0.1544, 0.6593], ["O", 0.583, 0.0487, 0.9599], ["Ti", 0.7927, 0.3171, 0.6765], ["Ti", 0.1932, 0.9792, 0.9359], ["O", 0.6767, 0.3343, 0.9594], ["Ti", 0.6377, 0.5023, 0.6739], ["O", 0.9555, 0.9538, 0.66], ["Ca", 0.7923, 0.3677, 0.7502], ["Ti", 0.3381, 0.3424, 0.9388], ["Ti", 0.7478, 0.0866, 0.8795], ["Ti", 0.0023, 0.6569, 0.94], ["O", 0.3502, 0.3861, 0.8987], ["O", 0.9393, 0.1601, 0.8637], ["O", 0.0179, 0.9881, 0.9592], ["Ti", 0.2878, 0.7599, 0.682], ["O", 0.4589, 0.9633, 0.6582], ["O", 0.8651, 0.6582, 0.7529], ["O", 0.8316, 0.0508, 0.7039], ["O", 0.2061, 0.0629, 0.898], ["O", 0.0176, 0.7202, 0.8023], ["O", 0.9361, 0.4827, 0.6587], ["Ca", 0.9672, 0.6847, 0.6872], ["Ti", 0.7016, 0.6154, 0.7385], ["O", 0.5162, 0.0219, 0.7631], ["O", 0.4642, 0.4487, 0.7053], ["Ti", 0.898, 0.5843, 0.8293], ["O", 0.075, 0.1055, 0.7238], ["O", 0.081, 0.315, 0.8146], ["Ti", 0.1307, 0.8919, 0.873], ["O", 0.8645, 0.53, 0.9153], ["O", 0.4456, 0.4916, 0.8267], ["O", 0.9051, 0.1742, 0.9635], ["O", 0.7348, 0.5053, 0.7074], ["O", 0.6634, 0.848, 0.6574], ["Ti", 0.0766, 0.1157, 0.8765], ["O", 0.4407, 0.2575, 0.8045], ["Ti", 0.4322, 0.3175, 0.733], ["O", 0.1368, 0.6535, 0.7056], ["O", 0.052, 0.6954, 0.8594], ["O", 0.2649, 0.7517, 0.7639], ["Ti", 0.6285, 0.1767, 0.9312]]}, "definitions": "The barrier for holes is the channel's valence edge less the insulator's, and that for electrons is the insulator's conduction edge less the channel's. By our own rule, the glass's valence edge passes over one filled level for every 20 anions, which in oxides usually puts it 0.2 to 0.7 eV under the highest, and with nitrogen can put it further. Its conduction edge passes over up to as many empty levels that are spread over fewer than ten atoms.", "run_times": ["r²SCAN and HSE06 on the channel's crystal (4 atoms): 11 s on 16 vCPUs (Intel Xeon).", "melt, quench and vibrations of the glass with PET-MAD, 6 runs (107 atoms): 1,808 to 2,379 s each on 4 vCPUs (AMD EPYC).", "r²SCAN relaxation of the glass in the DFT code, 6 runs (107 atoms): 238 to 727 s each on 16 vCPUs (Intel Xeon).", "levels of the glass in the DFT code, once with HSE06 and twice with dielectric-dependent PBE0, 6 runs (107 atoms): 481 to 1,075 s each on 16 vCPUs (Intel Xeon).", "melt and quench of the insulator on the channel with PET-MAD, 10 runs (287 atoms): 1,204 to 1,695 s each on 16 vCPUs (AMD EPYC).", "r²SCAN relaxation of the stack in the DFT code, 10 runs (377 atoms): 394 to 1,107 s each on 16 vCPUs (Intel Xeon)."]}